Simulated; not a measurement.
{"formula": "ScRh6Ga5", "space_group": "Cmmm", "property": "relaxed structure and formation energy", "method": {"name": "r²SCAN", "program": "dft", "known_error": "On alloys and other crystals with few anions or none in our tests, it missed measured formation enthalpies by 0.05 eV per atom and volumes by 1.5% on average. Its competing phases and elements may have used any of our builds. Put on one zero, their energies agreed within 0.13 meV per atom in nine of ten, but about one magnetic run in fifty ended in another state."}, "notes": ["A learned potential took the relaxation's first steps, and DFT finished it. No distortion of lower symmetry was looked for, except any that an order of spins or orbitals brings, so the crystal may be unstable against one.", "The hull is built from a list of measured and predicted phases of these elements, in the same method. Most of those were relaxed by a learned potential and then loosely by DFT, which in a few left the potential's cell as it was.", "In our tests the cohesive energies of 22 transition metals missed by 0.4 eV per atom on average, and a compound carries its elements' errors in proportion.", "The states at the Fermi level are averaged over about 0.1 eV.", "A label such as Rh1 counts that element's sites, in the structure's order.", "The formation energy is relative to hcp Sc (ferromagnetic in r²SCAN, unlike the real metal; the moments lower that metal by about 40 meV per Sc atom), fcc Rh and α-Ga.", "Our list of phases has no other structure of this formula, so none was compared."], "values": {"formation_energy_eV_per_atom": -0.844, "energy_above_hull_meV_per_atom": 0, "cohesive_energy_eV_per_atom": 5.08, "band_gap_eV": 0.0, "states_at_fermi_level_per_eV_per_atom": 0.31, "unenhanced_sommerfeld_coefficient_mJ_per_K2_per_mol_of_atoms": 0.73, "density_g_per_cm3": 10.04, "volume_Å3_per_atom": 13.93, "magnetic_order": "none", "dimensions_of_bonding": 3, "is_polar": false, "nearest_neighbours_Å": {"Rh–Ga": 2.57, "Sc–Rh": 2.67}, "neighbours": {"Sc": "8 Rh (4 at 2.67 and 4 at 2.68 Å) and 6 Ga (4 at 3.00 and 2 at 3.04 Å)", "Rh1": "6 Ga (2 at 2.57, 2 at 2.59 and 2 at 2.64 Å), 2 Sc at 2.67 Å and 5 Rh (1 at 2.89 and 4 at 3.07 Å)", "Rh2": "7 Ga at 2.58 to 2.66 Å, 1 Sc at 2.68 Å and 6 Rh at 2.95 to 3.09 Å", "Ga1": "8 Rh (4 at 2.59 and 4 at 2.66 Å), 4 Ga at 3.02 Å and 2 Sc at 3.04 Å", "Ga2": "8 Rh (2 at 2.62 and 6 at 2.64 Å), 2 Sc at 3.00 Å and 4 Ga (2 at 3.04 and 2 at 3.08 Å)", "Ga3": "8 Rh (2 at 2.57, 2 at 2.58 and 4 at 2.61 Å) and 6 Ga (2 at 3.02, 2 at 3.04 and 2 at 3.05 Å)"}, "lowest_mixture_of_other_formulas": [{"formula": "ScRh4Ga3", "space_group": "R-3m", "share_of_atoms": 0.667, "formation_energy_eV_per_atom": -0.897, "structure_is_by_analogy": true}, {"formula": "RhGa", "space_group": "Pm-3m", "share_of_atoms": 0.333, "formation_energy_eV_per_atom": -0.727, "structure_is_from": "the Materials Project"}], "energy_above_that_mixture_meV_per_atom": -3}, "structure": {"cell": {"a": 4.285, "b": 12.842, "c": 6.076}, "sites": [["Sc", "2a", 0, 0, 0], ["Rh", "4l", 0, 0.5, 0.2618], ["Rh", "8n", 0, 0.1709, 0.254], ["Ga", "2d", 0, 0, 0.5], ["Ga", "4i", 0, 0.3361, 0], ["Ga", "4j", 0, 0.3347, 0.5]], "relaxed_in": "r²SCAN", "before_relaxation": {"source": "a calculated one from the Alexandria database", "space_group": "Cmmm", "cell": {"a": 4.298, "b": 12.904, "c": 6.216}, "sites": [["Sc", "2a", 0, 0, 0], ["Rh", "4l", 0, 0.5, 0.2628], ["Rh", "8n", 0, 0.1707, 0.2539], ["Ga", "2d", 0, 0, 0.5], ["Ga", "4i", 0, 0.3366, 0], ["Ga", "4j", 0, 0.3344, 0.5]]}}, "notes_on_the_results": {"notes": ["The relaxed crystal is itself among the listed phases, one from Alexandria.", "No lower state came from starting with parallel spins."]}, "run_times": {"relaxation_and_ground_state": ["The learned potential PET-MAD, first guess at the structure, which DFT may not use (12 atoms): 11 s on 4 vCPUs (AMD EPYC).", "r²SCAN single point, 5 runs (12 atoms): from 10 s (192 k-points, light settings) to 27 s (540 k-points) on 4 vCPUs (AMD EPYC), summing to 89 s.", "r²SCAN relaxation (12 atoms, 216 k-points, 4 steps): 6 s on 16 vCPUs (AMD EPYC).", "r²SCAN single point with band energies (12 atoms, 270 k-points, bands at 238 k-points): 14 s on 16 vCPUs (AMD EPYC).", "Together these used 12 vCPU-minutes."]}}